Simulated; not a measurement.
{"formula": "GdRuGe", "space_group": "Pnma", "property": "magnetic ground state among collinear orders", "method": {"name": "r²SCAN", "program": "dft", "known_error": "On compounds whose moments are Gd's in our tests, it told rightly whether a magnet has a net moment or is an antiferromagnet in 74 of 88, and gave a net moment to 14 of the 68 antiferromagnets. Its competing phases and elements may have used one too. Put on one zero, their energies agreed within 0.13 meV per atom in nine of ten, but about one magnetic run in fifty ended in another state."}, "notes": ["The moments are spins alone, and a site's is that within a sphere whose radius is about 0.4 of its atom's shortest bond.", "A real form can lie above another if it is made at high pressure or temperature. DFT can also misrank two forms, as r²SCAN puts rutile above anatase, and hcp Co above bcc.", "r²SCAN can choose the wrong magnetic order in a metal."], "caution": "Some of these results are doubtful; see the notes after them.", "values": {"magnetic_order": "ferromagnetic", "kind_of_order_is_decided_in_this_method": true, "net_moment_μB_per_formula_unit": 7.31, "magnetisation_T": 1.5, "site_moments_μB": {"Gd": 7.11, "Ru": -0.06}, "spin_polarisation_at_fermi_level_percent": -35, "list_of_orders": [{"order": "parallel spins", "energy_meV_per_magnetic_atom": 0}, {"order": "spins opposed in half of the Gd–Gd pairs at 3.52 Å, half at 3.67 Å and none at 7.15 Å", "energy_meV_per_magnetic_atom": 9.2}, {"order": "spins opposed in half of the Gd–Gd pairs at 3.52 Å, none at 3.67 Å and none at 7.15 Å", "energy_meV_per_magnetic_atom": 9.6}, {"order": "spins opposed in half of the Gd–Gd pairs at 3.52 Å, none at 3.67 Å and all at 7.15 Å", "energy_meV_per_magnetic_atom": 10.3}, {"order": "spins opposed in all of the Gd–Gd pairs at 3.52 Å, half at 3.67 Å and all at 7.15 Å", "energy_meV_per_magnetic_atom": 11.5}]}, "structure": {"cell": {"a": 7.124, "b": 4.458, "c": 7.155}, "sites": [["Gd", "4c", 0.02, 0.25, 0.1893], ["Ru", "4c", 0.3488, 0.25, 0.9355], ["Ge", "4c", 0.198, 0.25, 0.6072]], "relaxed_in": "r²SCAN", "starting_structure": "a calculated one from the Materials Project"}, "measured": ["The measured magnetic order of its Gd atoms is ferromagnetic, at 5 K, by magnetisation measurements, on an arc-melted sample (Schappacher et al., Solid State Communications, 2008).", "A real order can be non-collinear, or repeat over a longer distance than any of the few arrangements that are calculated."], "ground_state": {"method": "r²SCAN", "program": "dft", "energy_above_hull_meV_per_atom": 18}, "notes_on_the_results": {"notes": ["By their coarse meshes of k-points, the list's energies can be several meV off.", "The polarisation is averaged over about 0.1 eV, and is negative since it favours the minority spin.", "The crystal lies 18 meV per atom above another structure of this formula, one built by analogy with a form of SmRuGe, in space group P4/nmm.", "This is the lowest state found from 13 collinear starts. The list's distances and energies, per Gd, are from rougher runs with fewer k-points, on the structure relaxed from parallel spins. With the two compared states relaxed and with the full k-points, the best other state lies 9.3 meV per Gd higher. The list leaves out further states, from +10.7 up."]}}